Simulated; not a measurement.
{"property": "binding of a point defect to a dislocation", "host": "SiC", "host_structure": "4H", "dislocation": "basal 30° Shockley partial", "burgers_vector": "1/3⟨1-100⟩, 1.78 Å long", "line": "⟨11-20⟩", "glide_plane": "(0001)", "core": "Si core", "form": "glide set, with its core atoms paired along the line", "defect": "S in place of C", "series": ["Substitutes for C, and its vacancy, at the basal 30° Shockley partial (Si core) in 4H-SiC, by defect", "S in place of C at the dislocations of 4H-SiC, by dislocation"], "definition": "The defect's energy in the perfect crystal less that at its best place found at the core, each over the same cell without it, so that a positive value means attraction. The defect is defined by the atoms added and removed, and may take any shape. The main value has the Fermi level at the middle of each method's own gap, and on each side the charge that HSE06 makes stable there, among those found. The cores' own bands keep their filling.", "cell": "A periodic cell of 896 atoms, 12.3 Å long along the line, has two straight dislocations of opposite sign, joined by a ribbon of single Shockley stacking fault. Each lies 17 Å from the nearest other, and the cell was strained to cancel its mean stress, except along the line. The two cores are chemically unlike. One dislocation takes the defect.", "method": "Plane-wave PAW DFT in our DFT code, at 0 K, with no vibrations or spin–orbit coupling. Every run has a cutoff of 330 eV (the middle of its fade, and below the program's default for many elements) and Gaussian smearing of 0.01 eV. r²SCAN relaxed the structures, at its own lattice. The values in HSE06 and a dielectric-dependent r²SCAN hybrid (15.1% exact exchange, which is 1/ε∞ in r²SCAN) are single points on those. Each supercell's energy follows our DFT code's search for lower electronic states, magnetic ones included. The reference is a perfect supercell of 896 atoms with the same length along the line. Forces are under 0.02 eV/Å, at the k-point (¼, ¼, ¼). Charged cells have Kumagai and Oba's correction, with r²SCAN's static permittivity (a mean of 10.0), and the two cells are aligned by the potential at the atoms farthest from the cores. A charge counts only where our own test finds its carriers bound to the defect, and not spread through the cell or along a core. A carrier that only a hybrid's own relaxation would trap is missed.", "search": "At the core the learned potential PET-MAD made 68 relaxations, from unlike sites and from random leaps. At each charge of the main search another learned potential relaxed 46 starts. DFT relaxed 14 structures: the lowest of those and some sites picked for their strain or bonding, and at other charges its own lowest and some with a bond opened. The perfect crystal was searched likewise, with 7 in DFT.", "known_errors": "This kind of calculation missed its small check against measurements. In Si, r²SCAN binds neutral O 44% and neutral B 90% more strongly than measured, and neutral Au 53% more weakly, though measurements average over sites. A weaker check of sites, mostly against images of nitride alloys, passed with 9 of 10: in eight cases in GaN, AlN and diamond (four from one experiment) r²SCAN puts the solute on the observed side of the core, as its size alone would, and in GaN it picks the dislocation that gathers more Al, but not the one that gathers more Mg. Binding energies in other hosts, and the charge levels, are unchecked. In 15 repeats, a cell with 1.8 times the atoms changed r²SCAN's binding by 0.025 eV (3%) on average, and by up to 0.08 eV (20%) for a charged dopant in GaAs. In 5, a longer line changed it by 0.016 eV (1%) on average. In 29 random cases, two searches from different seeds, one twice as wide and neither with exchanges of atoms, gave main values within 0.05 eV in 25. For a vacancy and an interstitial in SiC they differed by 0.6 and 0.7 eV (19 and 66%). In 6 cases the energy at some charge differed by over 0.1 eV, so the other charges and the levels are less sure. On 67 bindings in 14 semiconductors, r²SCAN in VASP differed by 0.024 eV (2%) on average, and at most by 0.18 eV (43%), for Cu in InP. That leaves out five in which VASP ended in another spin state, and those in which it gave no value. In 58 tests of r²SCAN, PBEsol and RPBE on small cells, these settings gave forces within 0.5% of those at 600 eV with the default cores.", "charge": {"at_the_core": 2, "in_the_perfect_crystal": 2}, "binding_energy_eV": {"r²SCAN": 0.83, "HSE06": 0.81, "dielectric-dependent r²SCAN hybrid": 0.85}, "agreement": "All find attraction. They span 0.04 eV, or 5% of their mean size.", "by_charge": {"+2": {"r²SCAN at the core": "4 Si at 2.15–2.32 Å, 0.0 μB", "r²SCAN in the perfect crystal": "4 Si at 2.18–2.20 Å, 0.0 μB", "binding_eV": {"r²SCAN": 0.83, "HSE06": 0.81}}, "+1": {"r²SCAN at the core": "4 Si at 2.15–2.32 Å, 1.0 μB", "r²SCAN in the perfect crystal": "4 Si at 2.17–2.33 Å, 1.0 μB", "binding_eV": {"r²SCAN": 0.98, "HSE06": 1.0}}, "0": {"r²SCAN at the core": "4 Si at 2.14–2.33 Å, 0.0 μB", "r²SCAN in the perfect crystal": "4 Si at 2.16–2.49 Å, 0.0 μB", "binding_eV": {"r²SCAN": 1.03, "HSE06": 1.01}}, "−2": {"r²SCAN at the core": "leaves electrons in a band", "r²SCAN in the perfect crystal": "not calculated"}}, "charge_levels": {"about": "Transitions between the charges that count, in eV above the perfect crystal's valence edge, so with no shallow, hydrogen-like ones. HSE06 has only the charges that r²SCAN makes stable in or near its gap, at the core or in the crystal. The core's are given only within the window in which the clean core stays neutral, as judged by the clean array's bands and by opening a bond to trap two carriers.", "r²SCAN": {"crystal's_gap": 2.61, "in_the_perfect_crystal": {"+2/+1": 2.11, "+1/0": 2.38}, "window": [0.44, 2.44], "at_the_core": {"+2/+1": 1.96, "+1/0": 2.33}, "binding_eV_with_the_Fermi_level_at_the_window's_ends": [0.83, 1.03]}, "HSE06": {"crystal's_gap": 3.14, "in_the_perfect_crystal": {"+2/+1": 2.59, "+1/0": 2.8}, "window": [0.72, 2.96], "at_the_core": {"+2/+1": 2.4, "+1/0": 2.78}, "binding_eV_with_the_Fermi_level_at_the_window's_ends": [0.81, 1.01]}}, "by_place": {"about": "r²SCAN's binding at each unlike place that it relaxed, with the charge 0 there and in the perfect crystal. It leaves out 2 where the defect didn't hold that charge or the other dislocation changed, which may be lower. The crystal has hexagonal and cubic sites, and the reference is the lower, so a place of the other sort includes their difference.", "columns": ["x from the core's middle (Å)", "y", "the clean site's volume (% over the crystal's)", "nearest atoms", "binding (eV)"], "rows": [[-0.3, -2.8, 7.5, "4 Si at 2.14–2.33 Å", 1.03], [-0.3, -2.8, 7.4, "4 Si at 2.14–2.31 Å", 0.97], [-3.1, -2.9, 3.8, "4 Si at 2.15–2.64 Å", 0.47], [1.0, 4.7, -3.8, "4 Si at 2.17–2.21 Å", -0.12]]}, "structures_in_r²SCAN": {"about": "Of the main states. Atoms are given in Å from the guest, with z along the line, and at the core y normal to (0001). The crystal's nearest neighbours are 1.89 Å apart. A Löwdin charge depends on its basis, and suits only a comparison of the two places.", "clean_core": {"period_ang": 6.16, "in_6.16_ang_of_line": {"rings_of_3_4_5_or_7_atoms": {"5": 3}, "atoms_without_their_four_usual_neighbours": {"Si bonded to 3 C and 1 Si": 2}}, "shortest_and_longest_bonds_ang": {"Si–C": [1.83, 1.99], "Si–Si": [2.36, 2.36]}, "least_and_greatest_bond_angle_deg": [91, 124]}, "at_the_core": {"ang_from_the_core's_middle": 2.8, "side": "away from the extra half-plane (stretched)", "clean_site's_Voronoi_volume_percent_over_the_crystal's": 7.5, "clean_site's_neighbours": {"Si": 4}, "electron's_potential_energy_at_the_clean_site_over_the_far_atoms'_eV": -0.31, "nearest_atoms": "4 Si at 2.15–2.32 Å", "ang_off_its_site": 0.04, "host_atoms_that_moved_over_0.3_bonds": 0, "Lowdin_charge_e": -0.05, "moment_added_to_the_cell_muB": 0.0, "charge_correction_eV": 0.28, "atoms": ["S 0.00 0.00 0.00", "Si -1.11 0.67 1.71", "Si -0.03 -2.25 0.13", "Si 2.14 0.63 0.42", "Si -1.21 0.66 -1.87", "C 2.75 -0.10 -1.17", "C -1.18 2.47 1.22", "C -0.03 -0.03 -3.07", "C -0.03 -0.03 3.13", "C -0.95 -2.63 -1.44", "C -2.80 -0.09 1.49", "C 1.77 -2.65 0.27", "C -0.95 -2.63 1.67", "C -2.84 -0.10 -1.62", "C 2.09 2.45 0.68", "Si 1.81 0.57 -2.72", "Si 0.42 3.26 0.57", "C 2.76 -0.11 1.96", "C -1.30 2.47 -1.93"]}, "in_the_perfect_crystal": {"nearest_atoms": "4 Si at 2.18–2.20 Å", "ang_off_its_site": 0.0, "host_atoms_that_moved_over_0.3_bonds": 0, "Lowdin_charge_e": 0.0, "moment_added_to_the_cell_muB": 0.0, "charge_correction_eV": 0.28, "atoms": ["S 0.00 0.00 0.00", "Si -1.03 0.73 1.78", "Si -1.03 0.73 -1.78", "Si 2.06 0.73 0.00", "Si 0.00 -2.20 0.00", "C 0.00 0.00 -3.11", "C 0.00 0.00 3.11", "C 2.70 0.00 1.56", "C 2.70 0.00 -1.56", "C -2.70 0.00 -1.56", "C -2.70 0.00 1.56", "C 1.79 2.55 0.00", "C -0.90 2.55 -1.55", "C -0.90 2.55 1.55", "C 1.80 -2.56 0.00", "C -0.90 -2.56 -1.56", "C -0.90 -2.56 1.56"]}}, "run_times": ["r²SCAN relaxation of the host alone in the dipole's cell, with a search for lower electronic states, in our DFT code (896 atoms): 552 s on 32 vCPUs (AMD EPYC).", "a search of a defect's sites and shapes, with the learned potential PET-MAD, 2 runs (896 atoms): 267 to 454 s each on 16 vCPUs (AMD EPYC).", "r²SCAN relaxation of the defect in the dipole's cell, with a search for lower electronic states, in our DFT code, 6 runs (896 atoms): 671 to 5,087 s each on 32 vCPUs (AMD EPYC, Intel Xeon).", "relaxations with a learned potential, and not DFT, 8 runs (896 atoms): 7 to 14 s each on one shared H100.", "r²SCAN relaxation of the defect in the dipole's cell, with a search for lower electronic states, in our DFT code, 8 runs (896 atoms): 34 to 74 s each on one H100.", "HSE06 single point of the defect in the dipole's cell, with a search for lower electronic states, in our DFT code, 3 runs (896 atoms): 61 to 73 s each on one H100.", "HSE06 single point of the host alone in the dipole's cell, with a search for lower electronic states, in our DFT code (896 atoms): 57 s on one H200.", "r²SCAN relaxation of carriers that the clean core traps, in the dipole's cell, with a search for lower electronic states, in our DFT code, 2 runs (896 atoms): 548 to 551 s each on 32 vCPUs (AMD EPYC).", "HSE06 single point of carriers that the clean core traps, in the dipole's cell, with a search for lower electronic states, in our DFT code (896 atoms): 56 s on one H200.", "dielectric-dependent r²SCAN hybrid single point of the defect in the dipole's cell, with a search for lower electronic states, in our DFT code (896 atoms): 86 s on one H100.", "dielectric-dependent r²SCAN hybrid single point of the host alone in the dipole's cell, with a search for lower electronic states, in our DFT code (896 atoms): 78 s on one H200.", "r²SCAN relaxation of the host alone in the perfect supercell, with a search for lower electronic states, in our DFT code (896 atoms): 455 s on 32 vCPUs (AMD EPYC).", "r²SCAN relaxation of the defect in the perfect supercell, with a search for lower electronic states, in our DFT code, 2 runs (896 atoms): 843 to 1,396 s each on 32 vCPUs (AMD EPYC, Intel Xeon).", "r²SCAN relaxation of the defect in the perfect supercell, with a search for lower electronic states, in our DFT code, 5 runs (896 atoms): 32 to 64 s each on one H100.", "HSE06 single point of the defect in the perfect supercell, with a search for lower electronic states, in our DFT code, 3 runs (896 atoms): 62 to 63 s each on one H100.", "HSE06 single point of the host alone in the perfect supercell, with a search for lower electronic states, in our DFT code (896 atoms): 61 s on one H200.", "dielectric-dependent r²SCAN hybrid single point of the defect in the perfect supercell, with a search for lower electronic states, in our DFT code (896 atoms): 84 s on one H100.", "dielectric-dependent r²SCAN hybrid single point of the host alone in the perfect supercell, with a search for lower electronic states, in our DFT code (896 atoms): 88 s on one H100."]}